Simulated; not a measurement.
{"formula": "SrCa2Ga2", "space_group": "P4/mbm", "property": "optical response and colour of a metal", "method": {"name": "r²SCAN", "program": "dft", "known_error": "In our tests on 21 metals, its reflectance near 633 nm missed the measured one by 4 percentage points in the median, but by 19 to 28 in copper, TiN and AuAl₂, and in an earlier test by 38 in VN."}, "notes": ["The spectrum is that of independent particles, without local fields or spin–orbit coupling. The free electrons' damping isn't calculated, but taken as 0.1 eV. The transitions between bands are smeared by 0.1 eV, and their lifetimes, which would smooth peaks and dips, are left out.", "A reflectance is a flat surface's at normal incidence, and the colour is that of its mirror reflection in daylight. They and ε are means over polarisations. The film is free-standing and has that mean ε, and the sunlight is AM1.5G. The sphere is far smaller than the wavelength, and a value for a range is a mean over photon energy.", "The lowest plasmon is taken as the first energy at which ε₁ rises through zero with an ε₂ under 2, or under 5 if that zero is sharp. The strongest peak of energy loss can lie far higher. Over 8 eV ε₁ often grazes zero, so the plasmon can be many eV wide, and another zero could have counted. Its energy hasn't been tested against measurement."], "structure": {"cell": {"a": 8.348, "c": 4.306}, "sites": [["Sr", "2a", 0, 0, 0], ["Ca", "4h", 0.1728, 0.6728, 0.5], ["Ga", "4g", 0.3893, 0.8893, 0]], "relaxed_in": "r²SCAN", "starting_structure": "a calculated one from the Alexandria database"}, "values": {"unscreened_plasma_energy_of_free_electrons_eV": 3.29, "least_unscreened_plasma_energy_over_polarisations_eV": 2.37, "polarisation_of_plasmon_and_onset": "along c", "lowest_plasmon_eV": 10.93, "interband_onset_eV": null, "reflectance_percent": {"450 nm": 63, "550 nm": 74, "633 nm": 68, "650 nm": 66}, "permittivity_at_633_nm": {"ε1": -12, "ε2": 23}, "interband_ε2": {"0.5 eV": 44, "0.75 eV": 24, "1 eV": 21, "1.25 eV": 18, "1.5 eV": 19, "2 eV": 21, "3 eV": 3.3, "5 eV": 5.3}, "plasmonic_quality_−ε1/ε2_at_633_nm": 0.52, "colour_CIELAB": {"L*": 88, "a*": -6, "b*": 7, "C*": 9}, "sunlight_absorbed_by_an_opaque_piece_percent": 38, "daylight_through_a_10_nm_film_percent": 30, "width_of_hyperbolic_range_eV": 0.0, "absorption_of_a_small_sphere_in_water_um2_per_um3": {"400 to 700 nm": 37, "700 to 1350 nm": 5.7}, "mean_interband_ε2_from_800_to_2500_nm": 23}, "ground_state": {"method": "r²SCAN", "program": "dft", "energy_above_hull_meV_per_atom": 82, "magnetic_order": "none"}, "notes_on_the_results": {"notes": ["The free electrons' plasma energy is 3.29 eV (2.4 across c and 4.6 along c). The plasmon is given for light polarised along c, where the crystal conducts best. That polarisation's ε₁ first rises through zero at 3.68 eV, but with an ε₂ of 2.6 that is too damped to count as a plasmon. With such a loss a zero counts only if its width is under a fifth of its energy, and this one's width is 1.43 eV. The lowest zero that is sharp, or has little loss, is the plasmon at 10.93 eV.", "Up to 8 eV, the mean ε₂ of the transitions between bands has local peaks of 28 at 1.8 eV and 5.5 at 3.9 eV. For light polarised along c, the ε₂ of the transitions between bands is already over 1 at 0.3 eV, the lowest energy that is looked at, so no onset is given. A clear window, in which it stays under 1 just above the plasmon, is looked for only where the plasmon lies under 5 eV.", "At 633 nm, depending on the polarisation, it reflects 67% across c and 71% along c, a contrast of 4 points.", "Between 0.5 and 5 eV, a small sphere of it in water absorbs with its most prominent peak at 3.13 eV, where its cross-section for each volume is 104 μm² per μm³ and ε is −3.1 + 2.2i for the polarisation that absorbs most. The sphere's plasmon needs ε₁ near −3.5 and a small ε₂.", "From 0.70 eV to 1.76 eV, ε₁ is negative for one polarisation and positive for another, and that is the widest of several such stretches. But to count as hyperbolic it has to be larger in size than ε₂ in both, and no such range is 0.05 eV wide. Within that stretch it comes nearest at 1.41 eV, where ε is 10 + 18i across c and −7.2 + 14i along c."]}, "run_times": {"this_property": ["r²SCAN single point with independent-particle optics (10 atoms, 192 k-points, 96-point k-mesh for the optics, 169 bands, k·p interpolation between the k-points): 68 s on 4 vCPUs (Intel Xeon)."]}}